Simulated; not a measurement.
{"material": "amorphous BaMgO₂ on GaN", "family": "amorphous insulators on GaN and silicon carbide", "design": {"channel": "GaN", "host": "Mg", "guest": "Ba", "share": 0.5, "nitrogen": 0}, "what": "one cell of amorphous BaMgO₂", "formula": "Ba27Mg27O54", "method": "Quenched from the melt with the learned potential PET-MAD, which also gave the vibrations, and relaxed with its cell in r²SCAN (our DFT code). The gap with vibrations is from one snapshot, so its difference from the gap at rest is noisy. A gap is at Γ. It passes over one filled level for every 20 anions, and up to as many empty ones that are spread over fewer than ten atoms. The optical permittivity is from r²SCAN in VASP.", "check_against_measurements": {"summary": "Barriers for holes were compared with 18 photoemission values from three groups, mostly of simple oxides on GaN. A change of insulator within one group's values was 0.63 eV off, against 1.03 eV for predicting no change, but among the metal oxides alone it was hardly better than predicting no change. Barriers for electrons failed the same check (1.6 eV off, no better than no change), and oxynitrides, the interface's own dipole and the other properties are unchecked.", "properties": {"barrier for holes": {"bar": "missed, with an error in a change of 0.63 eV, where 0.5 was allowed and predicting no change gives 1.03", "least_change_taken_as_resolved": "0.65 eV"}}, "failed": {"barrier for electrons": "an error in a change of 1.63 eV, against a bar of 0.50 and 1.60 for predicting no change"}}, "known_limit": "Against 12 measured cases on GaN and SiC, ten of this method's conduction edges were within about 0.8 eV, as often high as low. MgO's was about 3 eV too low, and that of an oxide of Al and Ti 1.5 eV too high. So a change in the barrier for electrons between insulators was no better than predicting none.", "caveats": ["By our own rule, a cell is partly crystallised if its cations' strongest Bragg peak is over half a perfect crystal's. Glassy ones have 0.15 to 0.4 of it, and some lie between.", "The hybrid's gaps of these glasses can miss those of real films by about 2 eV either way. Silica's is 9.9 eV against a measured 8.9 (Afanas'ev and Stesmans, 2000), and MgO's barriers on GaN are 2.3 eV for holes and 0.1 for electrons, against a measured 1.2 and 2.8 (Supardan and colleagues, 2019)."], "quench_ps": 13.8, "partly_crystallised": false, "density_g_cm3": 4.188, "optical_permittivity_zz": 3.204, "gap_ev": {"r2scan": 2.366, "hse06": 3.213, "dielectric_dependent_pbe0": 4.418, "dielectric_dependent_pbe0_with_vibrations": 4.289}, "cations": {"Ba": {"anions_around": 4.889, "median_bond_angstrom": 2.682}, "Mg": {"anions_around": 4.111, "median_bond_angstrom": 1.984}}, "largest_force_left_ev_angstrom": 0.036, "structure_from_learned_potential": {"lattice_angstrom": [[12.796, 0.0, 0.0], [0.0, 12.796, 0.0], [0.0, 0.0, 12.796]], "sites_fractional": [["O", 0.6014, 0.7409, 0.8158], ["O", 0.7146, 0.5311, 0.3113], ["Ba", 0.9914, 0.6737, 0.8023], ["O", 0.0732, 0.7867, 0.5015], ["O", 0.2473, 0.9653, 0.5834], ["Mg", 0.3643, 0.6768, 0.4508], ["O", 0.4485, 0.5741, 0.7342], ["Mg", 0.3587, 0.9715, 0.6986], ["O", 0.7258, 0.6316, 0.5061], ["Ba", 0.7491, 0.8697, 0.8511], ["O", 0.6923, 0.9324, 0.2686], ["Ba", 0.0135, 0.3016, 0.4865], ["O", 0.5561, 0.0961, 0.4279], ["Mg", 0.6071, 0.4424, 0.2462], ["Mg", 0.596, 0.0569, 0.5744], ["Mg", 0.9852, 0.5305, 0.034], ["Mg", 0.4767, 0.8024, 0.8857], ["Mg", 0.8731, 0.0986, 0.4835], ["Mg", 0.1407, 0.7461, 0.0088], ["O", 0.3387, 0.4236, 0.575], ["O", 0.1972, 0.6846, 0.8789], ["Mg", 0.7456, 0.6283, 0.1988], ["Mg", 0.3138, 0.6426, 0.969], ["Ba", 0.7634, 0.408, 0.959], ["Mg", 0.7638, 0.1868, 0.702], ["Ba", 0.0825, 0.9597, 0.405], ["O", 0.352, 0.497, 0.9498], ["Mg", 0.6591, 0.6518, 0.9254], ["Mg", 0.8245, 0.6083, 0.3942], ["O", 0.955, 0.5316, 0.3753], ["Ba", 0.7193, 0.1533, 0.1434], ["Ba", 0.6043, 0.8696, 0.1015], ["Mg", 0.9277, 0.1066, 0.2662], ["Ba", 0.9829, 0.9684, 0.0489], ["Ba", 0.7223, 0.5957, 0.6917], ["O", 0.7303, 0.9953, 0.5143], ["O", 0.4881, 0.5961, 0.4906], ["O", 0.818, 0.8531, 0.0678], ["O", 0.4812, 0.5068, 0.1784], ["Ba", 0.0377, 0.6482, 0.2346], ["O", 0.1013, 0.838, 0.7183], ["O", 0.7244, 0.2949, 0.8053], ["Ba", 0.2629, 0.4686, 0.1416], ["Ba", 0.4729, 0.7504, 0.651], ["Mg", 0.9836, 0.8396, 0.6129], ["Mg", 0.5291, 0.5866, 0.0597], ["O", 0.3297, 0.0847, 0.794], ["Ba", 0.5691, 0.1058, 0.8427], ["Ba", 0.396, 0.9845, 0.4375], ["O", 0.2773, 0.5988, 0.3459], ["Ba", 0.2486, 0.5439, 0.7332], ["O", 0.6585, 0.6748, 0.083], ["O", 0.5937, 0.5159, 0.9395], ["Ba", 0.0776, 0.2861, 0.03], ["O", 0.0028, 0.1364, 0.3935], ["O", 0.5316, 0.9332, 0.9355], ["O", 0.286, 0.2905, 0.0443], ["O", 0.4459, 0.7107, 0.0083], ["Mg", 0.1951, 0.8202, 0.5953], ["Ba", 0.099, 0.0592, 0.6946], ["O", 0.8557, 0.2187, 0.5809], ["Mg", 0.8148, 0.9566, 0.6339], ["O", 0.9561, 0.9528, 0.2422], ["O", 0.9533, 0.9849, 0.5659], ["Mg", 0.8277, 0.8677, 0.2291], ["O", 0.8602, 0.5667, 0.1195], ["Ba", 0.6497, 0.7989, 0.4261], ["Ba", 0.3391, 0.0185, 0.9665], ["O", 0.1213, 0.2313, 0.6175], ["Mg", 0.5953, 0.3273, 0.7254], ["Mg", 0.6859, 0.0398, 0.3733], ["O", 0.0635, 0.4559, 0.1439], ["O", 0.1974, 0.348, 0.8141], ["Ba", 0.3112, 0.253, 0.6741], ["O", 0.0036, 0.6888, 0.0234], ["Ba", 0.8776, 0.4018, 0.2366], ["Ba", 0.1122, 0.5942, 0.4971], ["O", 0.6849, 0.3471, 0.1515], ["Ba", 0.3732, 0.425, 0.3897], ["O", 0.8522, 0.8142, 0.6855], ["Ba", 0.0131, 0.3597, 0.7518], ["O", 0.5609, 0.1422, 0.0381], ["O", 0.4633, 0.3359, 0.8264], ["O", 0.0429, 0.5317, 0.6726], ["O", 0.9631, 0.4207, 0.9353], ["Ba", 0.3829, 0.7062, 0.2169], ["O", 0.8176, 0.7292, 0.2939], ["O", 0.6107, 0.437, 0.614], ["Mg", 0.3121, 0.3523, 0.9073], ["O", 0.1617, 0.8947, 0.967], ["O", 0.8056, 0.6569, 0.8906], ["O", 0.4371, 0.8013, 0.3854], ["O", 0.7939, 0.1417, 0.3413], ["Mg", 0.4743, 0.4899, 0.8529], ["O", 0.2845, 0.702, 0.5775], ["O", 0.4858, 0.9624, 0.6146], ["Ba", 0.4971, 0.3187, 0.0489], ["O", 0.5585, 0.4005, 0.3821], ["O", 0.3557, 0.8497, 0.7969], ["Ba", 0.6661, 0.2712, 0.4727], ["O", 0.6098, 0.1902, 0.6503], ["Mg", 0.2074, 0.8283, 0.8295], ["O", 0.9366, 0.1636, 0.1236], ["Mg", 0.4681, 0.4962, 0.6078], ["O", 0.2288, 0.6663, 0.1016], ["Mg", 0.6201, 0.5257, 0.4545], ["Mg", 0.8497, 0.7017, 0.0313], ["O", 0.7636, 0.04, 0.752]]}, "structure_after_r2scan": {"lattice_angstrom": [[12.44, 0.083, 0.147], [0.083, 12.512, -0.005], [0.147, -0.005, 13.319]], "sites_fractional": [["O", 0.595, 0.7828, 0.8525], ["O", 0.7084, 0.5246, 0.3133], ["Ba", 0.9932, 0.6683, 0.8189], ["O", 0.0797, 0.7743, 0.5187], ["O", 0.2422, 0.9711, 0.5969], ["Mg", 0.3651, 0.6876, 0.4669], ["O", 0.4572, 0.5738, 0.7412], ["Mg", 0.3532, 0.9833, 0.7067], ["O", 0.742, 0.6295, 0.4977], ["Ba", 0.768, 0.8768, 0.8519], ["O", 0.6849, 0.926, 0.2696], ["Ba", 0.0099, 0.2993, 0.4668], ["O", 0.5521, 0.103, 0.4315], ["Mg", 0.5902, 0.4398, 0.2581], ["Mg", 0.5953, 0.0612, 0.5722], ["Mg", 0.9813, 0.5185, 0.0328], ["Mg", 0.4588, 0.8326, 0.9135], ["Mg", 0.8736, 0.0857, 0.4764], ["Mg", 0.1376, 0.7407, 0.0161], ["O", 0.3376, 0.4461, 0.5776], ["O", 0.2024, 0.6852, 0.8893], ["Mg", 0.7438, 0.6156, 0.1991], ["Mg", 0.3173, 0.6369, 0.9774], ["Ba", 0.7625, 0.3836, 0.9386], ["Mg", 0.7702, 0.1916, 0.6841], ["Ba", 0.0752, 0.9259, 0.3972], ["O", 0.3553, 0.4866, 0.95], ["Mg", 0.6543, 0.6591, 0.9221], ["Mg", 0.8305, 0.5979, 0.3833], ["O", 0.9615, 0.5098, 0.3724], ["Ba", 0.7215, 0.1406, 0.1415], ["Ba", 0.5993, 0.8664, 0.104], ["Mg", 0.9336, 0.0999, 0.2703], ["Ba", 0.9779, 0.9696, 0.0547], ["Ba", 0.7787, 0.5741, 0.6673], ["O", 0.7252, 0.9863, 0.5081], ["O", 0.5056, 0.6297, 0.5039], ["O", 0.8136, 0.8564, 0.0706], ["O", 0.4759, 0.508, 0.1761], ["Ba", 0.0388, 0.6288, 0.2289], ["O", 0.0948, 0.8371, 0.7292], ["O", 0.7582, 0.3308, 0.7586], ["Ba", 0.2714, 0.4472, 0.1288], ["Ba", 0.4879, 0.7621, 0.6804], ["Mg", 0.9813, 0.8272, 0.622], ["Mg", 0.5331, 0.5903, 0.0642], ["O", 0.3394, 0.107, 0.7931], ["Ba", 0.5625, 0.1139, 0.8326], ["Ba", 0.3839, 0.9936, 0.4516], ["O", 0.2743, 0.602, 0.3681], ["Ba", 0.2537, 0.5531, 0.7386], ["O", 0.6653, 0.674, 0.0853], ["O", 0.5957, 0.5164, 0.9455], ["Ba", 0.0763, 0.2766, 0.0166], ["O", 0.0152, 0.1166, 0.3918], ["O", 0.4869, 0.9706, 0.9798], ["O", 0.2967, 0.2648, 0.0234], ["O", 0.444, 0.7154, 0.0188], ["Mg", 0.1968, 0.8211, 0.6112], ["Ba", 0.0787, 0.072, 0.6634], ["O", 0.8671, 0.2091, 0.5682], ["Mg", 0.8052, 0.9463, 0.6256], ["O", 0.9562, 0.944, 0.2402], ["O", 0.9485, 0.9679, 0.5575], ["Mg", 0.8246, 0.8595, 0.2266], ["O", 0.8533, 0.5449, 0.117], ["Ba", 0.6371, 0.7903, 0.4291], ["Ba", 0.3043, 0.0497, 0.9657], ["O", 0.1289, 0.251, 0.5974], ["Mg", 0.6076, 0.3409, 0.7082], ["Mg", 0.6821, 0.0354, 0.3727], ["O", 0.0667, 0.4369, 0.1323], ["O", 0.2043, 0.3509, 0.8047], ["Ba", 0.3176, 0.2606, 0.6652], ["O", 0.9982, 0.6789, 0.0284], ["Ba", 0.8687, 0.381, 0.2284], ["Ba", 0.1096, 0.5828, 0.5063], ["O", 0.6635, 0.3269, 0.18], ["Ba", 0.3461, 0.416, 0.4022], ["O", 0.8419, 0.8034, 0.6847], ["Ba", 0.0079, 0.3569, 0.7409], ["O", 0.6557, 0.2009, 0.9785], ["O", 0.4801, 0.3341, 0.819], ["O", 0.9996, 0.5377, 0.671], ["O", 0.9667, 0.4142, 0.9274], ["Ba", 0.3735, 0.7, 0.23], ["O", 0.8319, 0.7145, 0.2803], ["O", 0.6166, 0.4458, 0.5972], ["Mg", 0.3222, 0.3389, 0.894], ["O", 0.1491, 0.8934, 0.9736], ["O", 0.8056, 0.6669, 0.8942], ["O", 0.4175, 0.8125, 0.3846], ["O", 0.797, 0.1373, 0.3444], ["Mg", 0.4819, 0.4877, 0.8549], ["O", 0.2954, 0.7049, 0.5988], ["O", 0.483, 0.9685, 0.62], ["Ba", 0.5142, 0.3214, 0.0443], ["O", 0.535, 0.4125, 0.3918], ["O", 0.3509, 0.8663, 0.8083], ["Ba", 0.6627, 0.2755, 0.4615], ["O", 0.6138, 0.1981, 0.6428], ["Mg", 0.2012, 0.8327, 0.8394], ["O", 0.9337, 0.1696, 0.1356], ["Mg", 0.4731, 0.5162, 0.6059], ["O", 0.2254, 0.6536, 0.107], ["Mg", 0.6214, 0.5297, 0.4595], ["Mg", 0.8379, 0.6959, 0.0368], ["O", 0.7646, 0.0429, 0.7366]]}, "run_times": ["r²SCAN and HSE06 on the channel's crystal in our DFT code (4 atoms): 11 s on 16 vCPUs (Intel Xeon).", "melt, quench and vibrations of the glass with PET-MAD, 6 runs (108 atoms): 1,715 to 1,792 s each on 4 vCPUs (AMD EPYC).", "r²SCAN relaxation of the glass in our DFT code, 6 runs (108 atoms): 270 to 748 s each on 16 vCPUs (AMD EPYC, Intel Xeon).", "levels of the glass in our DFT code, once with HSE06 and twice with dielectric-dependent PBE0, 6 runs (108 atoms): 452 to 704 s each on 16 vCPUs (AMD EPYC, Intel Xeon).", "melt and quench of the insulator on the channel with PET-MAD, 10 runs (289 atoms): 1,244 to 2,192 s each on 16 vCPUs (AMD EPYC).", "r²SCAN relaxation of the stack in our DFT code, 10 runs (379 atoms): 431 to 1,512 s each on 16 vCPUs (AMD EPYC, Intel Xeon)."]}